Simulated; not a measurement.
{"formula": "NaMnO2", "space_group": "C2/m", "property": "dielectric response", "method": {"name": "r²SCAN+U (U = 1.7 eV on Mn) finite displacements for the vibrations and the Born charges, by forces and Berry phases, and HSE06 perturbation theory for the electronic permittivity, at 0 K, in its magnetic order and averaged over that order's domains", "program": "dft", "known_error": "In our tests of this method on magnetic insulators in which HSE06 gave a value, most of them with a U, the electronic permittivity was typically 5% from the measured one (12 crystals, whose mean errors reached 10%), and the static one typically 7% (15, many measured at room temperature, whose mean errors reached 21%)."}, "notes": ["Perturbation theory here doesn't take r²SCAN with spin, so the electronic permittivity is HSE06's, on the same structure.", "The indices and the reflectance, at normal incidence, hold well below the gap and above the vibrations, and the polarisability is by Clausius and Mossotti's relation. A single permittivity is a mean over directions, and the single index and the reflectance follow from the mean electronic permittivity. The principal indices are listed lowest first, and the birefringence is their spread.", "Tensors have x along a and y in the plane of a and b, and a Born tensor is that of the atom at its site's listed position, with a row for each direction of the field.", "The listed frequencies are harmonic, at Γ and transverse, with each degenerate set given once. Stability away from Γ wasn't calculated.", "The remaining notes are on the crystal's structure and ground state.", "In our tests on oxides, the gap in r²SCAN with a U missed measured ones by 0.5 eV on average, and was about as often too wide as too narrow.", "r²SCAN+U can choose the wrong magnetic order, or give one to a crystal that really has none."], "values": {"static_permittivity": 10.4, "electronic_permittivity": 3.88, "ionic_permittivity": 6.49, "refractive_index": 1.97, "principal_refractive_indices": [1.713, 1.921, 2.237], "birefringence": 0.524, "reflectance_below_the_gap": 0.106, "electronic_polarisability_Å3_per_formula_unit": 5.04, "static_permittivity_tensor": [[12.9, 0, -1.87], [0, 11.9, 0], [-1.87, 0, 6.32]], "electronic_permittivity_tensor": [[3.62, 0, 0.21], [0, 5.0, 0], [0.21, 0, 3.0]], "born_charges_e": [{"site": "Na", "mean": 1.13, "tensor": [[0.98, 0, 0.13], [0, 0.96, 0], [0.02, 0, 1.46]]}, {"site": "Mn", "mean": 2.84, "tensor": [[2.67, 0, 0.05], [0, 4.49, 0], [0.19, 0, 1.36]]}, {"site": "O", "mean": -1.99, "tensor": [[-1.83, 0, -0.09], [0, -2.72, 0], [-0.11, 0, -1.41]]}], "infrared_active_frequencies_cm-1": [177, 187, 240, 305, 479, 597], "permittivity_that_each_adds": [0.11, 0.1, 3.05, 0.68, 2.2, 0.35], "other_optical_frequencies_cm-1": [270, 423, 593], "highest_polar_longitudinal_frequency_cm-1": 729}, "structure": {"cell": {"a": 5.675, "b": 2.867, "c": 5.774, "beta": 113.26}, "sites": [["Na", "2a", 0, 0, 0], ["Mn", "2d", 0, 0.5, 0.5], ["O", "4i", 0.2059, 0, 0.7061]], "relaxed_in": "r²SCAN+U (U = 1.7 eV on Mn)", "starting_structure": "a measured one from the Crystallography Open Database"}, "ground_state": {"method": "r²SCAN+U", "program": "dft", "energy_above_hull_meV_per_atom": 0, "magnetic_order": "antiferromagnetic"}, "notes_on_the_results": {"notes": ["Of the 6.49 that the ions add to the mean permittivity, 3.05 comes from the vibration at 240 cm⁻¹ (kinetic energy 66% O, 22% Na and 11% Mn), 2.20 from that at 479 cm⁻¹ (67% O and 32% Mn) and 0.68 from that at 305 cm⁻¹ (71% Na, 16% Mn and 12% O). The lowest vibration that adds 0.1 or more is at 177 cm⁻¹ (64% Na and 34% Mn), and adds 0.11. The polar vibrations' mean frequency, weighted by what each adds and taken over inverse squares, is 290 cm⁻¹.", "The lowest optical vibration's kinetic energy is 64% Na and 34% Mn, and the highest one's 62% O and 38% Mn.", "The structure's symmetry forbids piezoelectricity.", "For comparison, the crystal was relaxed again and calculated wholly in PBEsol, with a U of 3.9 eV on Mn. Its volume there is 0.6% larger. Its gap on the k-mesh is then 1.96 eV. That gives a mean electronic permittivity of 4.44 and a static one of 11.1, with the lowest vibration at 170 cm⁻¹. That relaxation, and any run in PBEsol with phonons or Berry phases, count in this record's times, but not in its values."]}, "run_times": {"this_property": ["r²SCAN+U finite-difference Γ-point phonons with their ground state (8 atoms, 192 k-points, spin-polarised): 70 s on 16 vCPUs (AMD EPYC).", "r²SCAN+U single point with Berry-phase polarisation, 13 runs (8 atoms, 324 k-points, spin-polarised): 10 to 19 s each on 16 vCPUs (AMD EPYC), summing to 3.2 min.", "HSE06 single point (8 atoms, 54 k-points, spin-polarised): 76 s on 16 vCPUs (AMD EPYC).", "HSE06 DFPT permittivity and Born charges with their ground state (8 atoms, 54 k-points, further k-points of its own for the field's response, spin-polarised): 2.0 min on 16 vCPUs (AMD EPYC).", "PBEsol+U single point, 4 runs (8 atoms, spin-polarised): from 6 s (112 k-points) to 7 s (72 k-points, light settings) on 4 vCPUs (AMD EPYC), summing to 26 s.", "PBEsol+U single point (8 atoms, 468 k-points, spin-polarised): 11 s on 16 vCPUs (AMD EPYC).", "PBEsol+U search for the lowest filling of the orbitals, 2 runs (8 atoms, 40 k-points, spin-polarised, light settings): 3 s each on 4 vCPUs (AMD EPYC).", "PBEsol+U relaxation (8 atoms, 112 k-points, spin-polarised, 5 steps): 8 s on 16 vCPUs (AMD EPYC).", "PBEsol+U single point with band energies, 3 runs (8 atoms, 468 k-points, spin-polarised): from 7 s (bands at 15 k-points) to 13 s (bands at 377 k-points) on 16 vCPUs (AMD EPYC), summing to 31 s.", "PBEsol+U DFPT Γ-point phonons, permittivity and Born charges with their ground state (8 atoms, 192 k-points, further k-points of its own for the field's response, spin-polarised): 31 s on 16 vCPUs (AMD EPYC).", "Together these used 2.4 vCPU-hours."]}}